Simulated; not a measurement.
{"formula": "ScNiRuZn", "space_group": "F-43m", "property": "optical response and colour of a metal", "method": {"name": "r²SCAN", "program": "dft", "known_error": "In our tests on 21 metals, its reflectance near 633 nm missed the measured one by 4 percentage points in the median, but by 19 to 28 in copper, TiN and AuAl₂, and in an earlier test by 38 in VN."}, "notes": ["The spectrum is that of independent particles, without local fields or spin–orbit coupling. The free electrons' damping isn't calculated, but taken as 0.1 eV. The transitions between bands are smeared by 0.1 eV, and their lifetimes, which would smooth peaks and dips, are left out.", "A reflectance is a flat surface's at normal incidence, and the colour is that of its mirror reflection in daylight. They and ε are means over polarisations. The film is free-standing and has that mean ε, and the sunlight is AM1.5G. The sphere is far smaller than the wavelength, and a value for a range is a mean over photon energy. The dip is the lowest clear local minimum from 390 to 750 nm, and its place is only rough.", "The lowest plasmon is taken as the first energy at which ε₁ rises through zero with an ε₂ under 2, or under 5 if that zero is sharp. The strongest peak of energy loss can lie far higher. Over 8 eV ε₁ often grazes zero, so the plasmon can be many eV wide, and another zero could have counted. Its energy hasn't been tested against measurement."], "structure": {"cell": {"a": 6.089}, "sites": [["Sc", "4a", 0, 0, 0], ["Ni", "4c", 0.25, 0.25, 0.25], ["Ru", "4d", 0.75, 0.75, 0.75], ["Zn", "4b", 0.5, 0.5, 0.5]], "relaxed_in": "r²SCAN", "starting_structure": "a calculated one from the Open Quantum Materials Database"}, "values": {"unscreened_plasma_energy_of_free_electrons_eV": 5.02, "lowest_plasmon_eV": 14.18, "interband_onset_eV": null, "reflectance_percent": {"450 nm": 48, "550 nm": 49, "633 nm": 56, "650 nm": 56}, "permittivity_at_633_nm": {"ε1": -2.1, "ε2": 20}, "dip_in_reflectance": {"wavelength_nm": 480, "reflectance_percent": 47}, "interband_ε2": {"0.5 eV": 70, "0.75 eV": 30, "1 eV": 29, "1.25 eV": 31, "1.5 eV": 21, "2 eV": 19, "3 eV": 17, "5 eV": 8.5}, "plasmonic_quality_−ε1/ε2_at_633_nm": 0.1, "colour_CIELAB": {"L*": 77, "a*": 5, "b*": 3, "C*": 6}, "sunlight_absorbed_by_an_opaque_piece_percent": 41, "daylight_through_a_10_nm_film_percent": 27, "absorption_of_a_small_sphere_in_water_um2_per_um3": {"400 to 700 nm": 15, "700 to 1350 nm": 5.4}, "mean_interband_ε2_from_800_to_2500_nm": 32}, "ground_state": {"method": "r²SCAN", "program": "dft", "energy_above_hull_meV_per_atom": 98, "magnetic_order": "none"}, "notes_on_the_results": {"notes": ["The mean ε₁ first rises through zero at 2.26 eV, but with an ε₂ of 15 that is too damped to count as a plasmon. The lowest zero that is sharp, or has little loss, is the plasmon at 14.18 eV.", "Up to 8 eV, the mean ε₂ of the transitions between bands has local peaks of 76 at 0.5 eV and 17 at 4.4 eV. It is already over 1 at 0.3 eV, the lowest energy that is looked at, so no onset is given. A clear window, in which it stays under 1 just above the plasmon, is looked for only where the plasmon lies under 5 eV.", "Between 0.5 and 5 eV, a small sphere of it in water absorbs with its most prominent peak at 3.48 eV, where its cross-section for each volume is 35 μm² per μm³ and ε is −1.5 + 10i. By 5 eV that cross-section has risen further, to 54. The sphere's plasmon needs ε₁ near −3.5 and a small ε₂."]}, "run_times": {"this_property": ["r²SCAN single point with independent-particle optics (4 atoms, 1,024 k-points, 63 bands, k·p interpolation between the k-points): 29 s on 4 vCPUs (Intel Xeon)."]}}